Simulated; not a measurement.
{"formula": "NbFe4In", "space_group": "F-43m", "property": "magnetic moments under pressure", "method": {"name": "r²SCAN, from cells of slightly less and more volume with the shape and atoms relaxed, at 0 K", "program": "dft", "known_error": "In our tests of r²SCAN on three strongly magnetic metals, the net moment's fall with pressure was within 12% of the measured one in two of them, but three times too small in YFe₂, and in 29 crystals whose d ln m/d ln V was 1 or more, another meta-GGA found no magnetic order in half, and typically differed by a factor of two in the rest."}, "notes": ["The remaining notes are on the crystal's structure and ground state.", "r²SCAN puts the magnetic metals Cr, Fe and Co too low in energy beside many of their compounds, so one that has been made can seem unstable, most of all where that element is among its competing phases.", "r²SCAN can give a metal moments that are too large, or that the real one lacks, and can choose the wrong order."], "values": {"log_moment_slope_with_log_volume": 1.12, "hydrostatic_bulk_modulus_GPa": 150}, "structure": {"cell": {"a": 6.946}, "sites": [["Nb", "4a", 0, 0, 0], ["Fe", "16e", 0.6252, 0.6252, 0.6252], ["In", "4c", 0.25, 0.25, 0.25]], "relaxed_in": "r²SCAN", "starting_structure": "a calculated one from the Alexandria database"}, "ground_state": {"method": "r²SCAN", "program": "dft", "energy_above_hull_meV_per_atom": 25, "magnetic_order": "ferrimagnetic"}, "notes_on_the_results": {"notes": ["With 2% less and more volume (steps of 0.02 in ln V), and the shape and atoms relaxed, in the same magnetic order, the pressure changes by +3.15 and −2.85 GPa, which is a bulk modulus of 150 GPa.", "The integral of the spin density's size, which is 2.05 μB per atom, changes by −2.26% when squeezed and by +2.23% when stretched, so d ln m/d ln V is 1.12. The net moment changes by −0.083 and +0.082 μB per formula unit."]}, "run_times": {"this_property": ["r²SCAN relaxation in a fixed cell, 3 runs (6 atoms, 1,024 k-points, spin-polarised): from 9 s (1 step) to 11 s (3 steps) on 16 vCPUs (AMD EPYC), summing to 29 s."]}}